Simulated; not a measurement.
{"defect": "interstitial H", "place": "0.8 Å into the amorphous Si₃N₄ from interface 2, Si(111) under Si₃N₄", "stack": "Si₃N₄ on Si(111)", "series": ["interstitial H in a stack of Si₃N₄ on Si(111), by its depth at interface 2, Si(111) under Si₃N₄"], "model": "The clean cell has 280 atoms and is 11.5 × 13.3 Å in the plane. It repeats 15 Å of Si and 12 Å of amorphous Si₃N₄, with no vacuum. In the plane the Si has r²SCAN's lattice constant (a = 5.444 Å). The film is one small network of about 2.8 g/cm³, which stands in for the glass. 15% of its atoms are H, which its band edges and permittivity leave out. The channel's atoms with one, two and three bonds to N number 11, 0 and 0 at interface 1, and 11, 0 and 0 at interface 2. The cell has one twofold N atom and one fourfold N atom. The cell is one of 48 networks that were annealed by switching bonds under a model of springs, with 25 H atoms on chosen sorts of site. The learned potential PET-MAD relaxed the lowest, and r²SCAN chose among eight for a low energy, a clean gap, a small field in the channel and a usual density. The cell was aged until 47 anneals and pushes with PET-MAD proposed nothing that r²SCAN put 0.01 eV lower. r²SCAN then relaxed its atoms and its period. A real interface has many local structures, and this is only one.", "method": "Plane-wave PAW DFT in our DFT code, with waves that fade out about a cutoff of 510 eV and end at 561, the one k-point (¼, ¼, ¼) and 0.01 eV of Gaussian smearing. The meta-GGA r²SCAN and the screened hybrid HSE06 each relaxed all the atoms, at a fixed lattice. The learned potential PET-MAD, which knows no charge, relaxed 70 starts near this site and proposed 28 forms. Rough neutral single points, and then the relaxed states' orbitals, suggested which charges could be stable with the Fermi level between about -1.3 and 2.7 eV on HSE06's scale below. No charge past ±4 was tried, nor past ±2 in a cell that differs from the clean one only by an O atom or an added H. r²SCAN relaxed the likeliest forms, and some that were built by rule, with the charge +1, 0 or −1. In each charge that it held, it also relaxed any new form among the lowest two that another learned potential found from those forms and 32 or more distortions. That search had two rounds, whose starts and forms are counted together, repeats included. The second had more and other distortions, and handed up to twice as many forms to r²SCAN. HSE06 relaxed the lowest of them and further starts, with the charge +1, 0 or −1. Each charge's lowest state was then solved again, in every functional, with a free spin and a search for lower electronic states. A charge counts only if it stays at the defect. Its periodic images are removed by this study's own solution of Komsa and Pasquarello's model, with a Gaussian charge and a fitted dipole between layers of calculated permittivity, lined up at the far atoms. As a check, HSE06 relaxed each state again in a cell of twice the area, without that search. A layer's band edges are calculated apart, in the same functional on a k-mesh, and lined up by the potential at its inner atoms. They are the bulk material's, and lack a thin layer's confinement, though a monolayer's are those of the lone sheet. A crystal's have r²SCAN's shift from spin–orbit coupling, which nothing else has, and a glass's lie in the tails of its bands. No energy has vibrations or temperature.", "known_errors": "Against 10 measured levels of dangling bonds at Si and SiC under SiO₂, HSE06 was 0.58 eV off on average (28% of the gap). That failed our check, as it did no better between like cases than predicting no change. On Si its +1/0 levels were on average 0.31 eV too low (28%), and its 0/−1 levels 0.13 eV too high (12%). On SiC those of a C adatom over a second-layer C, which may not be the measured centre, were 2.01 eV too high (62%). Against 46 measured levels of main-group defects in bulk crystals, placed in the middle of such stacks' channels, HSE06 gave a value for 43, and was 0.13 eV off on average (7% of the gap). That missed our marks, but beat predicting no change between like cases. Against 24 measured levels of transition metals placed likewise, HSE06 was 0.18 eV off on average (13% of the gap). That passed our check. Against 9 measured levels in insulators, which are less surely assigned, HSE06 gave a value for 7, and was 0.54 eV off on average (8% of the insulator's calculated gap), mostly too low. That missed our marks, but beat predicting no change between like cases. Against 36 measured valence offsets at insulators, HSE06 was 0.73 eV off on average (36% of their size), mostly too low. That missed our marks, but beat predicting no change between like cases. HSE06's isotropic hyperfine couplings were a median of 22% from 9 measured ones. That missed our marks, but beat predicting no change between like cases. This stack's HSE06 barrier for holes from Si into amorphous Si₃N₄, as a mean over its interfaces, is 0.50 eV (26%) under the median of 5 laboratories' measurements. This stack's HSE06 barrier for electrons from the valence edge of Si into amorphous Si₃N₄, as a mean over its interfaces, is 0.13 eV (4%) under one laboratory's measurement. At the nitride's K centre (a dangling bond on Si with three N behind it), HSE06 had the neutral's spin on that Si, as measured, at 6 of 6 sites, and the measured negative U at 2 of 6 sites (with no value at 1). The mean of its two levels was 1.22 eV too low (27% of the gap). This is no independent check. A 4×4 k-mesh moved r²SCAN's formation energies of seven defects by up to 0.03 eV (about 1%) in a stack on Si that is 12 Å wide, and a Si vacancy's by 0.18 eV (about 5%) in one of 11 Å. The search for forms had one round unless the method says two, and it can miss a lower one, above all in a glass. After one round, a harder search put some charge over 0.1 eV lower in r²SCAN in 18 of 70 random defects, by 0.55 eV on average (19% of those formation energies) and up to 1.3. After two, a third round did so in 8 of 50 others, by 0.47 eV on average (23% of those formation energies) and up to 1.0. A state with fewer than two unpaired electrons had our DFT code's light search for lower electronic states, and its standard one lowered none of 180 such states. In 139 defects, VASP's r²SCAN levels on the same structures differed by 0.02 eV on average (0.8% of the first layer's HSE06 gap).", "notes": ["In HSE06's charge 0 the H is no atom or hydride, but still a proton on an anion, and each electron beyond charge +1 lies on the stack's own atoms beside it.", "The defect may have further levels in its own layer's wider gap, since a charge whose orbital lies in the bands of Si can't be kept on it here."], "conventions": "Edges, levels and orbitals count from each functional's own valence edge of Si, where that layer comes nearest to the defect. A formation energy has the Fermi level there, and exchanges atoms with H₂ molecules. Atoms keep their numbers in the clean stack. The near atoms' places count from the defect's centre, with z across the layers. Each is at its periodic image nearest that, so a bond may cross the cell's edge. An IAO charge is an atom's charge in our DFT code's intrinsic atomic orbitals. A distortion includes any shift of whole layers against each other, which so small a cell can exaggerate.", "band_edges_eV": {"HSE06": {"Si": {"valence": 0.0, "conduction": 1.13}, "amorphous Si₃N₄": {"valence": -1.32, "conduction": 3.13}}, "HISS": {"Si": {"valence": 0.0, "conduction": 1.41}, "amorphous Si₃N₄": {"valence": -1.6, "conduction": 3.67}}, "TASK": {"Si": {"valence": 0.0, "conduction": 1.0}, "amorphous Si₃N₄": {"valence": -1.19, "conduction": 3.32}}, "r²SCAN": {"Si": {"valence": 0.0, "conduction": 0.76}, "amorphous Si₃N₄": {"valence": -0.97, "conduction": 2.58}}, "G₀W₀ from HSE06, in the bulk crystal, on HSE06's scale, with no like correction to the defect's levels": {"known_error": "G₀W₀'s edges aren't shown to be better than the hybrids'. It has no vertex terms or vibrations, its gap of Si is 1.41 eV, or 26% over the 1.12 measured at room temperature, and a start from r²SCAN made seven crystals' gaps 6 to 15% narrower.", "Si": {"valence": -0.55, "conduction": 0.86}}}, "lowest held charges as the Fermi level rises through the gap of Si": {"HSE06": ["+1", "0", "−1"], "HISS": ["+1", "0", "−1"], "TASK": ["+1", "0", "−1"], "r²SCAN": ["+1", "0", "−1"]}, "charge_transition_levels": [{"charges": "+1/0", "eV": {"HSE06": 0.57, "HISS": 0.62, "TASK": 0.32, "r²SCAN": 0.27}, "against Si": {"in the gap": ["HSE06", "HISS", "TASK", "r²SCAN"]}, "in_HSE06": {"both_charges_can_be_the_lowest": true, "mass_weighted_distortion_angstrom_root_u": 7.4, "that without the shift of the whole Si against the rest": 6.8, "note": "The two charges differ in their bonds, so the distortion and any relaxation energy include that rebonding, which may have a barrier.", "from the edges of Si, eV": {"over_valence": 0.57, "under_conduction": 0.55}, "from the edges of amorphous Si₃N₄, eV": {"over_valence": 1.89, "under_conduction": 2.56}, "at the fixed atoms of charge 0": {"vertical_level_eV": 0.15, "relaxation_energy_eV": 0.42}, "eV in a cell of twice the area": 0.57}}, {"charges": "0/−1", "eV": {"HSE06": 0.85, "HISS": 1.19, "TASK": 0.42, "r²SCAN": 0.5}, "against Si": {"in the gap": ["HSE06", "HISS", "TASK", "r²SCAN"]}, "in_HSE06": {"both_charges_can_be_the_lowest": true, "mass_weighted_distortion_angstrom_root_u": 6.9, "note": "The two charges differ in their bonds, so the distortion and any relaxation energy include that rebonding, which may have a barrier.", "from the edges of Si, eV": {"over_valence": 0.85, "under_conduction": 0.28}, "from the edges of amorphous Si₃N₄, eV": {"over_valence": 2.16, "under_conduction": 2.28}, "eV in a cell of twice the area": 0.85}}], "U = E(q+1) + E(q−1) − 2E(q), in eV, by q": {"0": {"HSE06": 0.27, "HISS": 0.57, "TASK": 0.1, "r²SCAN": 0.23}}, "charge_states": [{"charge": "+1", "formation_energy_eV": {"HSE06": -0.12, "HISS": -0.28, "r²SCAN": 0.21}, "in_HSE06": {"net_spin_moment_mu_B": 0, "atoms": [{"atom": "H281", "bonds_angstrom": {"N236": 1.028}, "iao_charge": 0.33}], "new_bonds_angstrom": {"N236–H281": 1.03}, "largest_move_of_a_host_atom_angstrom": {"within 5 Å": 0.13, "beyond": 0.12}, "included_correction_for_periodic_images_eV": 0.11, "near_atoms_angstrom": {"N253": [0.78, 0.18, -0.45], "Si7": [0.46, 0.79, 1.26], "Si192": [0.5, -0.25, -2.2], "Si212": [2.39, -0.64, -0.57], "N135": [-2.07, -1.66, -0.18], "H158": [-2.08, 1.56, -0.61], "H136": [-2.6, -0.8, -0.25], "H160": [0.33, -2.7, -0.34], "Si16": [-1.53, 0.04, 2.31], "H281": [1.24, 2.35, -0.87], "Si5": [-1.67, -2.12, 1.48], "N277": [-0.76, -1.38, -2.71], "N278": [2.09, -0.84, -2.26], "N157": [-3.03, 1.28, -0.4], "Si177": [-1.56, -2.51, -1.57], "Si21": [2.38, -0.04, 2.37], "N226": [2.56, -2.3, 0.02], "N236": [1.31, 3.16, -1.5]}}, "change of HSE06's formation energy in a cell of twice the area, eV": 0.01, "higher_forms_without_the_electronic_search": {"HSE06": [{"eV_higher": 0.14, "net_spin_moment_mu_B": 0, "new_bonds_angstrom": {"Si7–H281": 1.79, "Si24–H281": 1.62}, "broken_bonds_angstrom": {"Si7–Si24": 3.34}}], "r²SCAN": [{"eV_higher": 0.05, "net_spin_moment_mu_B": 0, "new_bonds_angstrom": {"Si7–H281": 1.75, "Si24–H281": 1.64}, "broken_bonds_angstrom": {"Si7–Si24": 3.32}}, {"eV_higher": 0.28, "net_spin_moment_mu_B": 0, "new_bonds_angstrom": {"N249–H281": 1.03}}, {"eV_higher": 0.32, "net_spin_moment_mu_B": 0, "new_bonds_angstrom": {"N249–H281": 1.03}}]}}, {"charge": "0", "formation_energy_eV": {"HSE06": 0.45, "HISS": 0.34, "r²SCAN": 0.48}, "in_HSE06": {"net_spin_moment_mu_B": 1, "atoms": [{"atom": "H281", "bonds_angstrom": {"N253": 1.003}, "iao_charge": 0.29}, {"atom": "Si7", "bonds_angstrom": {"Si24": 2.302, "Si21": 2.324, "Si16": 2.335}, "bond_angles_degrees": [115.6, 116.2, 116.4], "iao_charge": -0.06, "iao_charge_in_the_clean_stack": 0.45}, {"atom": "N253", "bonds_angstrom": {"H281": 1.003, "Si192": 1.716, "Si212": 1.746}, "bond_angles_degrees": [94.2, 129.9, 134.0], "iao_charge": -1.0, "iao_charge_in_the_clean_stack": -1.02}], "new_bonds_angstrom": {"N253–H281": 1.0}, "broken_bonds_angstrom": {"Si7–N253": 3.02}, "largest_move_of_a_host_atom_angstrom": {"within 5 Å": 0.87, "beyond": 0.3}, "hirshfeld_spins": {"Si7": 0.51}, "hyperfine_couplings_MHz": [{"atom": "Si7", "isotope": "Si-29", "isotropic": -172.9, "principal_values": [-316.7, -101.4, -100.6]}, {"atom": "Si36", "isotope": "Si-29", "isotropic": -44.6, "principal_values": [-54.0, -40.7, -39.1]}, {"atom": "Si28", "isotope": "Si-29", "isotropic": -41.8, "principal_values": [-49.2, -39.0, -37.2]}, {"atom": "N253", "isotope": "N-14", "isotropic": 18.0, "principal_values": [16.2, 16.2, 21.6]}], "included_correction_for_periodic_images_eV": 0.0, "near_atoms_angstrom": {"H281": [0.0, 0.0, 0.0], "N253": [0.7, -0.15, -0.71], "Si7": [0.44, 1.23, 1.96], "Si192": [0.52, -0.38, -2.4], "Si212": [2.36, -0.69, -0.68], "N135": [-2.03, -1.63, -0.23], "H158": [-2.07, 1.62, -0.6], "H136": [-2.58, -0.79, -0.31], "H160": [0.34, -2.7, -0.41], "Si16": [-1.56, 0.12, 2.39], "Si5": [-1.64, -2.04, 1.45], "N277": [-0.77, -1.47, -2.83], "N157": [-3.01, 1.3, -0.4], "N278": [2.16, -0.86, -2.39], "Si21": [2.38, 0.02, 2.39], "Si177": [-1.55, -2.53, -1.62], "N226": [2.59, -2.32, -0.02], "Si24": [0.51, 3.47, 2.5]}}, "change of HSE06's formation energy in a cell of twice the area, eV": 0.01, "higher_forms_without_the_electronic_search": {"HSE06": [{"eV_higher": 0.18, "net_spin_moment_mu_B": 1, "new_bonds_angstrom": {"Si7–H281": 1.49}, "broken_bonds_angstrom": {"Si7–Si24": 3.26}}], "r²SCAN": [{"eV_higher": 0.1, "net_spin_moment_mu_B": 1, "new_bonds_angstrom": {"Si7–H281": 1.49}, "broken_bonds_angstrom": {"Si7–Si24": 3.24}}, {"eV_higher": 0.55, "net_spin_moment_mu_B": 1, "new_bonds_angstrom": {"N253–H281": 1.04}, "broken_bonds_angstrom": {"Si192–N253": 2.82}}, {"eV_higher": 0.68, "net_spin_moment_mu_B": 1, "new_bonds_angstrom": {"Si3–H281": 1.58, "Si20–H281": 1.76}, "broken_bonds_angstrom": {"Si3–Si20": 3.31}}, {"eV_higher": 0.84, "net_spin_moment_mu_B": 1, "new_bonds_angstrom": {"N249–H281": 1.02}, "broken_bonds_angstrom": {"Si3–N249": 3.08}}, {"eV_higher": 0.89, "net_spin_moment_mu_B": 1, "new_bonds_angstrom": {"N249–H281": 1.03}}]}}, {"charge": "−1", "formation_energy_eV": {"HSE06": 1.3, "HISS": 1.53, "r²SCAN": 0.99}, "in_HSE06": {"net_spin_moment_mu_B": 0, "atoms": [{"atom": "H281", "bonds_angstrom": {"Si7": 1.522}, "iao_charge": -0.2}], "new_bonds_angstrom": {"Si7–H281": 1.52}, "largest_move_of_a_host_atom_angstrom": {"within 5 Å": 0.34, "beyond": 0.12}, "included_correction_for_periodic_images_eV": 0.09, "near_atoms_angstrom": {"N253": [0.77, -0.02, -0.48], "Si7": [0.31, 0.96, 0.99], "H281": [-0.51, 1.92, 0.14], "Si192": [0.52, -0.3, -2.21], "Si212": [2.4, -0.69, -0.6], "H158": [-2.06, 1.54, -0.55], "N135": [-2.07, -1.67, -0.2], "H136": [-2.58, -0.79, -0.27], "Si16": [-1.49, 0.1, 2.3], "H160": [0.33, -2.7, -0.36], "Si5": [-1.66, -2.07, 1.48], "N277": [-0.76, -1.41, -2.73], "Si21": [2.25, 0.03, 2.25], "N278": [2.13, -0.89, -2.3], "N157": [-3.03, 1.27, -0.39], "Si177": [-1.55, -2.52, -1.58], "N226": [2.62, -2.35, 0.0]}}, "change of HSE06's formation energy in a cell of twice the area, eV": 0.0, "higher_forms_without_the_electronic_search": {"r²SCAN": [{"eV_higher": 0.5, "net_spin_moment_mu_B": 0, "new_bonds_angstrom": {"N253–H281": 1.02}, "broken_bonds_angstrom": {"Si7–N253": 2.93}}, {"eV_higher": 0.9, "net_spin_moment_mu_B": 0, "new_bonds_angstrom": {"Si171–H281": 1.48}, "broken_bonds_angstrom": {"Si171–N274": 2.81}}, {"eV_higher": 0.98, "net_spin_moment_mu_B": 0, "new_bonds_angstrom": {"Si203–H281": 1.61}}, {"eV_higher": 1.04, "net_spin_moment_mu_B": 0, "new_bonds_angstrom": {"Si3–H281": 1.56}}, {"eV_higher": 1.08, "net_spin_moment_mu_B": 0, "new_bonds_angstrom": {"H158–H281": 0.78}, "broken_bonds_angstrom": {"N157–H158": 1.86}}, {"eV_higher": 1.19, "net_spin_moment_mu_B": 0, "new_bonds_angstrom": {"N249–H281": 1.02}, "broken_bonds_angstrom": {"Si3–N249": 3.39}}, {"eV_higher": 1.25, "net_spin_moment_mu_B": 0, "new_bonds_angstrom": {"Si21–H281": 1.58, "Si212–H281": 1.44}}, {"eV_higher": 1.33, "net_spin_moment_mu_B": 0, "new_bonds_angstrom": {"Si171–H281": 1.54}}, {"eV_higher": 1.42, "net_spin_moment_mu_B": 0, "new_bonds_angstrom": {"Si12–H281": 1.59}}]}}], "agreement_of_the_functionals": {"formation_energies_of_one_sign": "2 of 3"}, "run_times": ["r²SCAN relaxation in our DFT code, 36 runs (280 to 281 atoms): 68 to 661 s each on 16 vCPUs (AMD EPYC, AMD EPYC 9755, Intel Xeon).", "search of the defect's forms with the learned potential PET-MAD, 2 runs (281 atoms): 694 to 883 s each on 16 vCPUs (AMD EPYC).", "r²SCAN single point with a search for lower states in our DFT code, 4 runs (280 to 281 atoms): 126 to 314 s each on 16 vCPUs (AMD EPYC, AMD EPYC 9755, Intel Xeon 6975P-C).", "r²SCAN rough single points on the proposed forms in our DFT code, 8 runs (281 atoms): 42 to 134 s each on 16 vCPUs (AMD EPYC, AMD EPYC 9755, Intel Xeon).", "relaxations with a learned potential, and not DFT, 6 runs (281 atoms): 8 to 32 s each on one shared H100.", "HSE06 relaxation in our DFT code, 8 runs (280 to 281 atoms): 313 to 1,429 s each on 16 vCPUs (AMD EPYC, AMD EPYC 9755, Intel Xeon 6975P-C, Intel Xeon Platinum 8375C).", "HSE06 single point with a search for lower states in our DFT code (280 atoms): 31 s on one H200.", "HSE06 single point with a search for lower states in our DFT code, 3 runs (281 atoms): 589 to 2,045 s each on 32 vCPUs (AMD EPYC, Intel Xeon).", "HISS single point with a search for lower states in our DFT code, 3 runs (281 atoms): 52 to 61 s each on one H100.", "HISS single point with a search for lower states in our DFT code (280 atoms): 64 s on one H200.", "TASK single point with a search for lower states in our DFT code, 3 runs (281 atoms): 11 to 17 s each on one H100.", "TASK single point with a search for lower states in our DFT code (280 atoms): 109 s on 16 vCPUs (AMD EPYC).", "HSE06 single point with a search for lower states in our DFT code (281 atoms): 46 s on one H100.", "r²SCAN relaxation in our DFT code (280 atoms): 12 s on one H100.", "HSE06 relaxation in our DFT code (560 atoms): 37 s on one H200.", "HSE06 relaxation in our DFT code, 3 runs (561 atoms): 38 to 76 s each on one H100."]}